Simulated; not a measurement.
{"formula": "Ba2Pt3AuGe4", "space_group": "P-4m2", "property": "Mössbauer parameters", "of": {"nucleus": "197Au"}, "method": {"name": "r²SCAN", "program": "dft", "known_error": "Those of linear gold(I) were 11 to 38% too small, and those of square-planar gold(III) up to 1.9 mm/s off, most of all where the measured one is near zero."}, "notes": ["Spin–orbit coupling is left out, which can move the gradients at and beside Pt and Au. In our tests it moved some heavy elements' by next to nothing, and Bi's in Bi₂Se₃ by over half.", "The line was fitted to shifts from −1.47 to +2.45 mm/s, so one outside that range may be further off."], "structure": {"cell": {"a": 4.57, "c": 10.179}, "sites": [["Ba", "2g", 0, 0.5, 0.2544], ["Pt", "1a", 0, 0, 0], ["Pt", "2g", 0, 0.5, 0.616], ["Au", "1b", 0.5, 0.5, 0], ["Ge", "1c", 0.5, 0.5, 0.5], ["Ge", "1d", 0, 0, 0.5], ["Ge", "2g", 0, 0.5, 0.8727]], "relaxed_in": "r²SCAN", "starting_structure": "a calculated one from the Alexandria database"}, "values": {"sites": {"Au": {"isomer_shift_mm_per_s": null, "quadrupole_splitting_mm_per_s": 1.05, "Vzz_1e21_V_per_m2": 9.89, "asymmetry": 0, "Vzz_axis": "along c"}}}, "ground_state": {"method": "r²SCAN", "program": "dft", "energy_above_hull_meV_per_atom": 42, "magnetic_order": "none"}, "notes_on_the_results": {"notes": ["The parameters are for atoms at rest. Velocities are for the γ ray of 77.3 keV. The splitting has the sign of eQVzz, for the ground level's tabulated quadrupole moment Q of +547 mb (Stone, IAEA, INDC(NDS)-0833, 2021).", "At Au the isomer shift comes out as +3.08 mm/s.", "By Löwdin's projections in the DFT code, Au's d orbitals hold 9.58 electrons, and dxy + dx²−y² − (dxz + dyz)/2 − dz² is −0.01, with z along the axis of Vzz. These counts move charge from anions to cations, so they compare only between sites with like neighbours, and to about 0.03 electron. A positive imbalance makes Vzz more positive, but uneven p orbitals, which aren't counted, often outweigh it.", "The isomer shift is against a source in Pt, from the density at the nucleus by a straight line that is fitted to the measured shifts of 12 sites. It misses those by nearly a fifth of their range, so the shift isn't given as a value."]}, "run_times": {"this_property": ["r²SCAN single point with electric field gradients (10 atoms, 1,960 k-points): 2.0 min on 4 vCPUs (Intel Xeon).", "r²SCAN single point with electric field gradients on a coarser k-mesh as a check (10 atoms, 968 k-points): 37 s on 4 vCPUs (Intel Xeon).", "r²SCAN single point (10 atoms, 432 k-points): 48 s on 4 vCPUs (AMD EPYC).", "Together these used 14 vCPU-minutes."]}}